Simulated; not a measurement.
{"material": "amorphous Zn₄₈Ga₂₂Sn₁₈In₁₂ oxide", "family": "amorphous oxide semiconductors", "design": {"base": "Zn", "second": "Sn", "second_percent": 18, "third": "In", "third_percent": 12, "fourth": "Ga", "fourth_percent": 22}, "nominal_atomic_percent": {"Ga": 9.36, "In": 5.11, "O": 57.45, "Sn": 7.66, "Zn": 20.43}, "method": "One cell of this glass, which learned potentials quenched from the melt and DFT then relaxed. One cell's values scatter about the glass's. Springs kept the hot anions from pairing. So fast a quench leaves more disorder than a real glass has, and the composition may really crystallise or unmix. VASP then calculated the cells in r²SCAN+rVV10 at one k-point, without spin. A cell counts as relaxed if no force is over 0.15 eV/Å. A learned potential proposes how the ions follow a strain or a field, and directions in which it slides are pinned. That can leave one cell's modulus a fifth too high. The moduli are Voigt's averages, an upper bound. Neighbours are counted within 1.32 times the cation's usual distance to its three nearest anions, and their means are over the cations. The mean bond length averages each kind of bond's median. The formation energy is from the elements' crystals and molecules, whose runs had their own cutoff and k-meshes, with no correction. The electrons' responses are plain r²SCAN's. ε∞ is from our DFT code, by perturbation theory on a 3×3×3 mesh, with the cells as VASP had relaxed them. The ions' part of κ is VASP's, with Born charges from a finite field at one k-point. The spectrum is VASP's, of independent electrons on a 3×3×3 mesh, with the empty bands raised by HSE06's shift. Tauc's line is fitted where α is 30,000 to 200,000 per cm, and no gap is given where it ends well below the cells' lowest transitions. The index is at 633 nm, from our DFT code's ε∞, with that spectrum's dispersion.", "check_against_measurements": {"summary": "Against measurements on dense films and bulk glasses of oxides and oxynitrides, this method's mean error, and its root-mean-square error in a change, were: density 1% low and 5% (45 cases); Young's modulus 18% low and 21% (29 cases); index 1% high and 3% (34 cases); dielectric constant κ 3% low and 37% (76 cases); Tauc gap 13% low and 23% (31 cases, and 1 with no value). Over amorphous materials of all sorts, they were 1% high and 2% for 50 bond lengths, and 1% high and 13% for 53 coordination numbers. No formation energy or thermal conductivity was compared. Those cases had ε∞ from VASP's finite field at one k-point, so the index and κ with our DFT code's ε∞ haven't been compared with measurements.", "properties": {"density": {"bar": "met", "least_change_taken_as_resolved": "12%"}, "Young's modulus": {"bar": "missed, with an error in a change of 21% (23% among films), against a bar of 11% and 64% for predicting no change", "least_change_taken_as_resolved": "26%"}, "refractive index": {"bar": "missed, with an error in a change of 4.1% among films, against a bar of 3.5% and 19% for predicting no change", "least_change_taken_as_resolved": "7%"}, "dielectric constant κ": {"bar": "missed, with an error in a change of 37% (45% among films), against a bar of 15% and 90% for predicting no change", "least_change_taken_as_resolved": "57%"}, "mean bond length": {"bar": "missed, with an error in a change of 2.7% among films, against a bar of 2% and 22% for predicting no change", "least_change_taken_as_resolved": "4%"}, "mean coordination number": {"bar": "missed, with an error in a change of 13% (15% among films), against a bar of 10% and 69% for predicting no change", "least_change_taken_as_resolved": "17%"}}}, "atoms_in_the_cell": {"Ga": 9, "In": 5, "O": 57, "Sn": 8, "Zn": 20}, "density_g_per_cm3": 6.03, "youngs_modulus_gpa": 112.592, "mean_coordination": 4.857, "mean_bond_length_angstrom": 2.02, "formation_energy_ev_per_atom": -1.76, "static_dielectric_constant": 14.917, "refractive_index": 2.086, "bulk_modulus_gpa": 112.955, "shear_modulus_gpa": 42.205, "electronic_dielectric_constant": 4.146, "hse06_gap_between_levels_at_gamma_ev": 2.507, "failures": [], "structure_from_the_learned_potential": {"cubic_cell_side_angstrom": 10.665, "positions_angstrom": {"Ga": [[2.114, 10.074, 6.267], [3.098, 1.406, 10.222], [5.616, 9.674, 2.394], [1.33, 6.466, 8.974], [3.723, 8.394, 0.131], [8.935, 7.056, 2.622], [1.748, 1.955, 4.174], [2.58, 10.414, 1.849], [1.174, 7.021, 5.43]], "In": [[3.621, 5.102, 0.085], [5.417, 8.84, 5.323], [0.038, 1.565, 1.684], [6.268, 4.636, 3.445], [5.807, 5.665, 7.402]], "O": [[0.597, 3.065, 3.227], [1.276, 0.248, 3.2], [1.329, 7.32, 7.253], [1.509, 1.119, 5.813], [10.636, 5.068, 8.364], [4.956, 1.12, 9.553], [2.721, 10.181, 10.459], [4.951, 8.271, 3.414], [4.24, 0.291, 2.4], [9.398, 1.986, 8.042], [0.374, 7.77, 9.949], [6.781, 4.896, 1.402], [8.263, 5.543, 10.151], [9.333, 0.447, 3.025], [4.28, 3.059, 0.429], [2.105, 3.881, 6.114], [10.491, 3.345, 0.451], [8.897, 7.67, 7.424], [6.462, 9.905, 6.959], [8.047, 5.53, 3.995], [1.13, 8.865, 5.088], [2.075, 5.846, 1.393], [4.681, 6.698, 0.814], [5.428, 4.826, 9.366], [8.604, 2.943, 2.565], [9.783, 3.235, 5.702], [7.719, 2.538, 10.554], [3.353, 2.782, 3.995], [2.185, 1.6, 1.207], [3.671, 9.198, 6.452], [3.07, 7.456, 9.386], [7.891, 10.031, 9.604], [0.955, 10.134, 7.799], [7.887, 5.039, 7.046], [5.906, 2.532, 3.189], [8.869, 8.084, 4.243], [10.313, 5.976, 5.389], [7.395, 1.842, 5.318], [6.361, 7.246, 8.928], [6.571, 10.321, 4.094], [7.069, 0.084, 1.567], [5.348, 9.092, 0.559], [5.468, 4.184, 5.539], [2.042, 2.094, 8.895], [2.286, 6.261, 4.277], [4.357, 5.238, 3.239], [10.279, 8.458, 2.18], [4.171, 1.364, 6.433], [9.799, 5.481, 2.074], [2.608, 8.51, 1.713], [7.776, 7.761, 1.337], [9.622, 10.25, 5.802], [6.536, 2.507, 7.925], [6.502, 7.175, 5.975], [10.185, 0.141, 0.164], [2.243, 4.894, 9.312], [3.959, 6.112, 6.617]], "Sn": [[6.587, 6.574, 0.154], [5.922, 2.967, 9.82], [8.394, 6.665, 5.649], [8.13, 3.01, 6.81], [3.534, 4.825, 5.046], [10.312, 9.614, 3.918], [8.637, 4.145, 0.891], [7.497, 1.31, 3.146]], "Zn": [[9.564, 4.068, 3.942], [3.36, 7.659, 7.538], [7.341, 8.733, 8.253], [10.434, 8.738, 7.298], [2.741, 2.384, 7.143], [10.517, 1.033, 6.856], [8.867, 1.086, 9.645], [5.197, 2.237, 5.093], [0.828, 3.556, 9.431], [0.967, 7.464, 1.143], [0.347, 4.484, 6.567], [0.952, 4.532, 2.019], [5.482, 0.762, 7.62], [9.013, 6.038, 8.538], [8.702, 9.515, 0.834], [7.764, 10.579, 5.718], [4.142, 2.271, 2.262], [3.567, 6.982, 2.766], [6.219, 10.553, 10.417], [0.913, 9.721, 9.784]]}}, "structure_relaxed_by_dft": {"cubic_cell_side_angstrom": 10.637, "positions_angstrom": {"Ga": [[2.125, 10.056, 6.263], [3.093, 1.391, 10.191], [5.631, 9.63, 2.38], [1.311, 6.428, 8.947], [3.704, 8.374, 0.132], [8.897, 7.045, 2.641], [1.731, 1.991, 4.207], [2.572, 10.382, 1.869], [1.172, 6.994, 5.401]], "In": [[3.614, 5.089, 0.055], [5.404, 8.822, 5.306], [0.05, 1.57, 1.695], [6.258, 4.609, 3.417], [5.777, 5.633, 7.363]], "O": [[0.593, 3.081, 3.222], [1.275, 0.26, 3.22], [1.314, 7.292, 7.229], [1.498, 1.123, 5.822], [10.588, 5.044, 8.342], [4.95, 1.105, 9.521], [2.729, 10.138, 10.427], [4.951, 8.225, 3.402], [4.246, 0.276, 2.397], [9.389, 2.021, 8.052], [0.344, 7.746, 9.915], [6.744, 4.883, 1.377], [8.255, 5.572, 10.147], [9.323, 0.478, 3.039], [4.266, 3.046, 0.415], [2.086, 3.846, 6.064], [10.456, 3.334, 0.457], [8.872, 7.657, 7.4], [6.451, 9.874, 6.937], [8.005, 5.569, 3.962], [1.151, 8.842, 5.067], [2.068, 5.836, 1.352], [4.656, 6.679, 0.815], [5.401, 4.797, 9.308], [8.556, 2.977, 2.58], [9.761, 3.218, 5.674], [7.703, 2.546, 10.534], [3.352, 2.781, 3.983], [2.184, 1.593, 1.209], [3.682, 9.173, 6.453], [3.052, 7.405, 9.366], [7.899, 9.997, 9.577], [0.961, 10.108, 7.799], [7.863, 5.029, 7.018], [5.884, 2.52, 3.168], [8.848, 8.094, 4.257], [10.271, 5.952, 5.356], [7.37, 1.836, 5.301], [6.335, 7.218, 8.9], [6.565, 10.288, 4.081], [7.076, 0.093, 1.551], [5.36, 9.047, 0.536], [5.461, 4.165, 5.525], [2.015, 2.062, 8.866], [2.253, 6.21, 4.229], [4.349, 5.217, 3.21], [10.242, 8.453, 2.179], [4.15, 1.339, 6.405], [9.785, 5.477, 2.078], [2.586, 8.482, 1.719], [7.731, 7.762, 1.367], [9.618, 10.225, 5.813], [6.528, 2.488, 7.902], [6.47, 7.16, 5.971], [10.179, 0.151, 0.18], [2.233, 4.843, 9.263], [3.925, 6.084, 6.575]], "Sn": [[6.561, 6.592, 0.165], [5.91, 2.954, 9.789], [8.361, 6.662, 5.64], [8.115, 3.005, 6.787], [3.523, 4.796, 5.006], [10.297, 9.607, 3.92], [8.613, 4.153, 0.892], [7.484, 1.317, 3.141]], "Zn": [[9.552, 4.105, 3.937], [3.351, 7.628, 7.524], [7.321, 8.705, 8.235], [10.416, 8.713, 7.269], [2.731, 2.374, 7.131], [10.504, 1.035, 6.891], [8.852, 1.09, 9.637], [5.189, 2.21, 5.073], [0.795, 3.522, 9.395], [0.94, 7.441, 1.138], [0.346, 4.472, 6.548], [0.962, 4.529, 2.007], [5.471, 0.748, 7.593], [8.98, 6.034, 8.518], [8.712, 9.483, 0.836], [7.762, 10.545, 5.705], [4.121, 2.263, 2.244], [3.549, 6.954, 2.749], [6.223, 10.526, 10.385], [0.908, 9.69, 9.765]]}}, "run_times": ["r²SCAN response to a field in our DFT code, 4 runs (96 to 99 atoms): 27 to 30 s each on one H100."]}